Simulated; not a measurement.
{"material": "amorphous SiO₂/largely crystalline HfO₂ with an oxide layer of 75% Dy and 25% Al", "family": "dipole layers between amorphous silica and largely crystalline hafnia", "design": {"dopant": "Dy", "codopant": "Al", "share": 25}, "added_cations_1e14_per_cm2": {"Al": 1.81, "Dy": 5.44}, "method": "Learned potentials made this structure. NEP89 quenched the two films, and PET-MAD relaxed them, and then, with every mass set to 25 u, melted the middle of the stack at 5000 K, held it at 3200 K for 4.5 ps, cooled it to 1400 K in 9 ps and then to 100 K, and relaxed it. r²SCAN in our DFT code at 500 eV (PAW, Γ point, dipole correction) then relaxed it for up to 12 steps, towards 0.12 eV/Å. Atoms tagged 0 stayed where the potentials put them, and those tagged 2 moved as one body. The undoped stacks' and crystalline oxides' values were calculated beforehand in our DFT code, with the same PAW files. A threshold shift is the vacuum step of a blank, which is the same stack with a layer of HfO₂, less this stack's. The learned potential is poor for open 4f shells, so it melted Y in place of Dy, and only the DFT relaxation tells the two apart. There Dy is trivalent, with its 4f electrons held in the core, so their levels are left out of the gap.", "check_against_measurements": "This method missed its check: for six elements, differences between mean shifts were 0.32 V off, where 0.25 was allowed and predicting no change gives 0.44. That supports a large change's direction, and not its size. The other quantities are unchecked. Measured with Al alone, in other stacks: +40 mV for each 10¹⁴/cm² (Suarez-Segovia et al., IEEE Electron Device Letters), and +0.12 V for 0.56 nm of its oxide (Zheng et al., IEEE Transactions on Electron Devices, 2022). Measured with Dy alone, in other stacks: about −0.25 V from a 1 nm cap, of which an unknown share reached the interface (Van Elshocht et al., Journal of Vacuum Science and Technology B 27, 209, 2009).", "limits": "There is no silicon channel, gate metal or fixed charge, and the layer was put at the interface by hand. The potentials have no explicit long-range electrostatics. PET-MAD's energies favour large dipoles more than r²SCAN's do, so it probably exaggerates differences between layers. The slab's free faces can set its gap. The melt's height is fixed by an assumed volume for each oxide, which the added thickness mostly repeats.", "note": "This is one small glass. Its step scatters from glass to glass by 0.6 to 1.2 V, depending on the layer, so only the mean of many is a prediction. A state's shares are as our DFT code divides it among the atoms, and another division would give other shares.", "caution": "Some of these results are doubtful; see the notes after them.", "zero_of_the_shifts": "The blank only adds HfO₂ to HfO₂, which should shift nothing, yet its vacuum step lies 0.26 ± 0.05 V from that of the stack with no layer, for an unknown cause. So the zero of these shifts is unsure by about that much, and those from the blank were mostly more negative than the measured ones.", "threshold_shift_of_all_cells_V": {"mean": -0.287, "standard_error": 0.082, "cells": 128, "mean_from_the_stack_with_no_layer": -0.023}, "r2SCAN": {"vacuum_step_hafnia_less_silica_eV": -2.825, "slab_gap_eV": 3.339, "highest_filled_state_shares": {"Si": 0.04, "O": 0.95, "Hf": 0.0, "Dy": 0.02, "Al": 0.0}, "lowest_empty_state_shares": {"Si": 0.0, "O": 0.39, "Hf": 0.61, "Dy": 0.0, "Al": 0.0}, "threshold_shift_V": 1.584, "largest_force_left_eV_per_angstrom": 0.061, "dopants": {"Al": {"effective_coordination_number": 4.41, "oxygen_bond_angstrom": 1.826, "share_of_its_oxygens_on_Si": 0.0, "share_of_its_oxygens_on_Hf": 0.88}, "Dy": {"effective_coordination_number": 4.88, "oxygen_bond_angstrom": 2.235, "share_of_its_oxygens_on_Si": 0.5, "share_of_its_oxygens_on_Hf": 0.54}}, "Si_O_Si_bridges": 41, "oxygens_on_one_Si": 14, "O_O_bonds": 0}, "structure_from_the_learned_potentials": {"cell_angstrom": [10.5, 10.5, 29.0], "elements": "Si Si O O O O Si Si O Si Si Si O O Si O O O O O Si Si Si O Si Si O O Si Si O Si O O O O O Si Si O O O O O O O O O O O Si O Si O O O Si O O O Si O O O O O O O O Si Si O O O O O Hf Hf Hf O O O Hf O O O O O Hf O Hf O Hf O O O O Hf O O Hf O Hf Hf Hf O O Hf Hf O Hf O O O O O Hf O O O O O Hf Hf Hf O Hf O Hf O O O O O O Hf O O O O O Hf O Hf Dy Al Al O O Dy O O O O O Dy O O O Dy O Dy O Dy", "tags": "11101110100010000010101010011111000100001110011001001010010111100110010111211111121212222121212112221222111211222212111221212112221111222222112111111111111111111111", "positions_angstrom": [[4.168, 1.056, 13.174], [8.138, 1.028, 9.251], [1.968, 5.716, 9.576], [2.651, 1.291, 7.258], [3.034, 8.207, 12.986], [2.327, 10.162, 11.061], [4.491, 8.599, 12.339], [8.625, 1.405, 6.149], [10.284, 0.293, 12.891], [2.862, 2.906, 7.189], [1.826, 6.92, 8.542], [10.411, 3.842, 6.099], [10.088, 8.039, 11.2], [6.499, 3.457, 7.422], [7.624, 4.631, 7.466], [4.256, 3.054, 6.267], [7.015, 5.874, 6.642], [8.949, 10.359, 5.726], [8.211, 6.591, 12.341], [7.37, 8.236, 5.6], [8.85, 0.297, 12.052], [3.783, 0.12, 7.296], [2.725, 4.383, 10.05], [3.461, 9.398, 6.265], [8.531, 7.953, 11.491], [7.291, 8.768, 8.807], [8.755, 1.414, 7.792], [6.907, 2.951, 15.6], [8.374, 3.659, 15.2], [7.628, 3.913, 10.308], [8.168, 9.317, 12.361], [4.941, 3.801, 11.989], [2.096, 7.242, 5.395], [6.136, 8.044, 7.917], [7.091, 1.838, 5.663], [4.341, 2.239, 12.078], [9.135, 4.276, 7.012], [0.604, 6.722, 5.883], [6.324, 7.329, 6.453], [3.176, 3.6, 8.647], [1.726, 3.866, 11.248], [7.869, 1.351, 12.729], [7.51, 2.395, 9.786], [7.843, 4.937, 9.03], [9.776, 2.42, 5.517], [7.563, 7.982, 10.179], [1.815, 8.279, 9.426], [1.421, 3.504, 6.682], [3.222, 7.095, 7.718], [8.921, 4.218, 11.226], [3.409, 7.758, 6.24], [8.639, 8.682, 7.848], [9.008, 5.188, 12.514], [4.869, 7.239, 5.731], [4.271, 8.402, 10.738], [10.0, 7.893, 5.618], [8.78, 8.806, 6.199], [4.848, 10.17, 12.654], [7.026, 10.352, 9.054], [6.401, 4.029, 11.333], [1.409, 4.511, 12.736], [8.383, 4.435, 13.813], [4.949, 4.303, 13.5], [5.224, 0.85, 7.071], [3.758, 9.966, 8.757], [0.075, 5.454, 12.722], [4.08, 4.622, 10.876], [0.204, 5.249, 5.262], [0.657, 6.54, 7.5], [3.048, 9.238, 9.986], [5.748, 2.313, 6.55], [9.135, 0.511, 10.448], [6.007, 4.328, 17.857], [6.439, 2.567, 20.028], [7.939, 2.524, 23.732], [7.875, 7.528, 16.121], [6.05, 7.689, 15.058], [5.144, 4.296, 19.641], [4.987, 7.651, 19.528], [3.85, 0.134, 18.319], [1.292, 0.824, 18.256], [2.689, 6.028, 23.726], [10.086, 7.95, 19.549], [10.381, 2.526, 23.675], [4.152, 8.244, 15.427], [7.941, 6.022, 23.728], [2.682, 9.527, 23.73], [10.334, 7.779, 21.719], [9.086, 7.776, 23.305], [3.112, 8.092, 18.786], [6.499, 9.523, 22.205], [1.095, 2.544, 20.162], [9.086, 0.773, 23.307], [0.712, 6.126, 19.947], [7.612, 4.27, 21.916], [5.634, 7.745, 13.104], [8.454, 7.464, 18.592], [3.833, 0.775, 23.305], [5.085, 0.774, 21.721], [7.614, 0.771, 21.919], [2.388, 2.505, 18.26], [5.085, 7.773, 21.718], [3.833, 7.776, 23.302], [3.835, 4.276, 23.307], [10.358, 0.771, 19.638], [5.936, 9.46, 20.074], [3.269, 2.422, 16.52], [1.249, 6.028, 22.199], [7.387, 6.032, 17.464], [6.2, 6.049, 20.089], [6.499, 6.022, 22.204], [7.613, 7.775, 21.917], [5.085, 4.274, 21.722], [10.336, 0.775, 21.72], [8.553, 4.822, 18.955], [10.382, 6.028, 23.672], [2.148, 6.273, 18.191], [6.771, 0.698, 18.004], [3.747, 5.699, 19.281], [2.363, 7.779, 21.911], [2.364, 0.778, 21.914], [6.026, 7.764, 17.881], [6.498, 2.521, 22.205], [7.78, 9.184, 17.44], [1.246, 9.528, 22.2], [9.082, 9.783, 19.219], [5.376, 0.806, 19.465], [10.377, 9.528, 23.675], [1.25, 2.527, 22.202], [2.688, 2.527, 23.731], [9.415, 2.354, 18.967], [9.451, 9.732, 16.435], [5.932, 5.863, 15.818], [1.324, 4.266, 18.185], [5.124, 9.523, 23.673], [9.086, 4.272, 23.303], [5.13, 2.523, 23.679], [5.132, 6.027, 23.678], [7.934, 9.524, 23.738], [2.364, 4.277, 21.916], [2.738, 5.96, 16.371], [10.282, 4.195, 19.581], [10.336, 4.273, 21.717], [2.612, 7.059, 14.655], [4.846, 3.908, 15.521], [2.289, 9.689, 18.421], [0.436, 8.776, 16.286], [0.602, 7.711, 17.778], [2.762, 0.65, 13.951], [7.631, 2.834, 17.942], [1.115, 9.475, 19.977], [8.573, 4.617, 16.479], [1.178, 3.272, 13.726], [2.479, 5.528, 13.417], [1.97, 9.637, 16.613], [0.726, 1.484, 14.477], [3.976, 2.599, 19.422], [9.248, 2.274, 15.304], [0.877, 8.04, 14.736], [3.985, 10.437, 15.95], [6.433, 9.671, 15.786], [7.246, 0.932, 14.665], [5.074, 1.424, 14.523], [1.06, 9.029, 12.322]]}, "structure_after_r2SCAN": {"cell_angstrom": [10.5, 10.5, 29.0], "elements": "Si Si O O O O Si Si O Si Si Si O O Si O O O O O Si Si Si O Si Si O O Si Si O Si O O O O O Si Si O O O O O O O O O O O Si O Si O O O Si O O O Si O O O O O O O O Si Si O O O O O Hf Hf Hf O O O Hf O O O O O Hf O Hf O Hf O O O O Hf O O Hf O Hf Hf Hf O O Hf Hf O Hf O O O O O Hf O O O O O Hf Hf Hf O Hf O Hf O O O O O O Hf O O O O O Hf O Hf Dy Al Al O O Dy O O O O O Dy O O O Dy O Dy O Dy", "tags": "11101110100010000010101010011111000100001110011001001010010111100110010111211111121212222121212112221222111211222212111221212112221111222222112111111111111111111111", "positions_angstrom": [[4.218, 1.062, 13.051], [8.148, 1.016, 9.239], [1.961, 5.718, 9.582], [2.651, 1.291, 7.258], [3.051, 8.154, 12.854], [2.37, 10.157, 11.05], [4.513, 8.577, 12.227], [8.625, 1.405, 6.149], [10.332, 0.252, 12.841], [2.862, 2.906, 7.189], [1.826, 6.92, 8.542], [10.411, 3.842, 6.099], [10.063, 7.999, 11.071], [6.499, 3.457, 7.422], [7.624, 4.631, 7.466], [4.256, 3.054, 6.267], [7.015, 5.874, 6.642], [8.949, 10.359, 5.726], [8.236, 6.575, 12.308], [7.37, 8.236, 5.6], [8.895, 0.272, 12.006], [3.783, 0.12, 7.296], [2.734, 4.386, 10.024], [3.461, 9.398, 6.265], [8.525, 7.933, 11.442], [7.291, 8.768, 8.807], [8.755, 1.414, 7.792], [6.94, 2.987, 15.466], [8.435, 3.652, 15.099], [7.669, 3.897, 10.28], [8.218, 9.294, 12.345], [4.977, 3.815, 11.896], [2.096, 7.242, 5.395], [6.136, 8.044, 7.917], [7.091, 1.838, 5.663], [4.404, 2.24, 11.959], [9.135, 4.276, 7.012], [0.604, 6.722, 5.883], [6.324, 7.329, 6.453], [3.176, 3.6, 8.647], [1.76, 3.807, 11.212], [7.921, 1.343, 12.662], [7.528, 2.376, 9.791], [7.843, 4.937, 9.03], [9.776, 2.42, 5.517], [7.512, 7.976, 10.181], [1.801, 8.274, 9.444], [1.421, 3.504, 6.682], [3.222, 7.095, 7.718], [8.985, 4.194, 11.168], [3.409, 7.758, 6.24], [8.639, 8.682, 7.848], [9.076, 5.193, 12.426], [4.869, 7.239, 5.731], [4.296, 8.374, 10.641], [10.0, 7.893, 5.618], [8.78, 8.806, 6.199], [4.867, 10.145, 12.577], [7.026, 10.352, 9.054], [6.446, 4.059, 11.293], [1.417, 4.473, 12.675], [8.49, 4.421, 13.724], [4.971, 4.314, 13.403], [5.224, 0.85, 7.071], [3.758, 9.966, 8.757], [0.142, 5.495, 12.608], [4.096, 4.656, 10.829], [0.204, 5.249, 5.262], [0.657, 6.54, 7.5], [3.054, 9.225, 9.956], [5.748, 2.313, 6.55], [9.173, 0.476, 10.406], [5.978, 4.367, 17.671], [6.403, 2.619, 19.821], [7.896, 2.587, 23.509], [7.91, 7.536, 15.97], [6.08, 7.689, 14.899], [5.095, 4.356, 19.428], [4.955, 7.707, 19.302], [3.811, 0.193, 18.096], [1.255, 0.886, 17.995], [2.646, 6.091, 23.503], [10.081, 8.002, 19.331], [10.338, 2.59, 23.452], [4.173, 8.228, 15.256], [7.898, 6.085, 23.504], [2.639, 9.59, 23.507], [10.291, 7.842, 21.495], [9.042, 7.838, 23.082], [3.083, 8.16, 18.559], [6.456, 9.586, 21.982], [1.079, 2.594, 19.947], [9.043, 0.836, 23.084], [0.695, 6.184, 19.753], [7.569, 4.333, 21.692], [5.668, 7.715, 12.958], [8.435, 7.507, 18.439], [3.79, 0.838, 23.082], [5.042, 0.837, 21.497], [7.571, 0.834, 21.696], [2.352, 2.566, 18.022], [5.042, 7.836, 21.495], [3.79, 7.839, 23.079], [3.792, 4.339, 23.084], [10.347, 0.833, 19.402], [5.9, 9.523, 19.86], [3.235, 2.495, 16.313], [1.206, 6.091, 21.976], [7.39, 6.052, 17.305], [6.17, 6.106, 19.873], [6.456, 6.085, 21.981], [7.57, 7.838, 21.694], [5.042, 4.337, 21.499], [10.293, 0.838, 21.496], [8.51, 4.86, 18.825], [10.339, 6.09, 23.449], [2.133, 6.318, 17.993], [6.722, 0.754, 17.788], [3.713, 5.772, 19.109], [2.32, 7.842, 21.688], [2.321, 0.841, 21.691], [6.013, 7.814, 17.682], [6.455, 2.584, 21.982], [7.775, 9.2, 17.253], [1.203, 9.591, 21.977], [9.078, 9.841, 18.993], [5.335, 0.862, 19.235], [10.334, 9.591, 23.452], [1.206, 2.59, 21.979], [2.645, 2.59, 23.508], [9.418, 2.416, 18.743], [9.426, 9.75, 16.215], [5.97, 5.877, 15.672], [1.294, 4.331, 17.969], [5.081, 9.586, 23.45], [9.043, 4.335, 23.08], [5.087, 2.586, 23.456], [5.088, 6.09, 23.455], [7.891, 9.587, 23.515], [2.321, 4.34, 21.692], [2.807, 5.974, 16.232], [10.262, 4.252, 19.363], [10.292, 4.336, 21.494], [2.618, 7.038, 14.5], [4.864, 3.925, 15.399], [2.254, 9.746, 18.172], [0.404, 8.787, 16.055], [0.578, 7.74, 17.559], [2.816, 0.683, 13.848], [7.599, 2.868, 17.775], [1.108, 9.549, 19.748], [8.603, 4.625, 16.374], [1.084, 3.264, 13.672], [2.521, 5.441, 13.368], [1.932, 9.67, 16.375], [0.773, 1.439, 14.434], [3.937, 2.663, 19.194], [9.268, 2.247, 15.258], [0.874, 8.0, 14.55], [4.022, 10.406, 15.748], [6.433, 9.661, 15.624], [7.292, 0.947, 14.593], [5.127, 1.428, 14.404], [1.041, 8.969, 12.191]]}, "notes_on_the_results": {"known_limit": "Where our DFT code holds a lanthanide's 4f shell in the core, it uses pslibrary's PAW files with an added f projector. That projector was set by agreement with VASP, so a repeat in VASP isn't wholly independent. "}, "run_times": ["melt and quench of 2 cells with the learned potential PET-MAD, 64 runs (164 atoms): 2,226 to 5,604 s each on 4 vCPUs (AMD EPYC, Intel Xeon).", "r²SCAN relaxation in our DFT code, 128 runs (164 atoms): 126 to 999 s each on 16 vCPUs (AMD EPYC, Intel Xeon).", "HSE06 single point in our DFT code, 4 runs (164 atoms): 630 to 1,630 s each on 16 vCPUs (AMD EPYC, Intel Xeon)."]}